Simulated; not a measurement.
{"formula": "Cu3SbSe4", "space_group": "I-42m", "property": "the elastic constants, and the bulk, shear and Young's moduli, in a hybrid", "method": {"name": "small strains in a hybrid, starting from the crystal as relaxed in HSEsol", "program": "dft", "run_in": "HSEsol", "as_run": ["The DFT code strained the relaxed crystal in HSEsol. Its stresses are corrected for a coarse k-mesh by runs of r²SCAN. r²SCAN has next to no gap there, so that correction is rough."], "in_general": "The crystal is strained slightly along each independent direction, in the hybrid that relaxed it and its own magnetic order. Each cell's atoms are relaxed on a coarse k-mesh, and r²SCAN's change of stress on a fine one corrects for that, except in a magnetic or correlated insulator, or where a strain nearly closes r²SCAN's gap. The moduli are Hill's means at 0 K. The DFT code relaxes the crystal and each strained cell's atoms, and gives the stresses. Our own scripts combine them and fit the constants."}, "caution": "Some of these results are doubtful; see the notes after them.", "structure": {"cell": {"a": 5.612, "c": 11.198}, "sites": [["Cu", "2a", 0, 0, 0], ["Cu", "4d", 0, 0.5, 0.25], ["Sb", "2b", 0, 0, 0.5], ["Se", "8i", 0.2409, 0.2409, 0.1314]], "relaxed_in": "HSEsol", "starting_structure": "a measured one from the Crystallography Open Database"}, "values": {"bulk_modulus_in_GPa": 68, "shear_modulus_in_GPa": 28, "Young's_modulus_in_GPa": 74}, "notes_on_the_results": {"notes": ["The DFT code strained the relaxed crystal in HSEsol. Its stresses are corrected for a coarse k-mesh by runs of r²SCAN. r²SCAN has next to no gap there, so that correction is rough.", "Elastic constants in GPa (atoms relaxed under strains of about 2%, x along a and y in the plane of a and b): C₁₁ = 90.2, C₁₂ = 57.5, C₁₃ = 56.8, C₃₃ = 92.0, C₄₄ = 39.4, C₆₆ = 40.1.", "A polycrystal, by Hill's mean: bulk modulus 68.3 GPa, shear modulus 28.1 GPa, Young's modulus 74.1 GPa, Poisson's ratio 0.32.", "With 147 k-points on the coarse mesh in place of 75, the bulk and shear moduli are 68.6 and 28.1 GPa, and single strains' stiffnesses move by up to 1%.", "Held at the hybrid's lattice and not its own, and with its atoms relaxed, r²SCAN gives a bulk modulus of 74.1 GPa and a shear modulus of 23.7 GPa."], "on_the_method": {"caveats": ["With 147 k-points on the coarse mesh in place of 75, the bulk and shear moduli are 68.6 and 28.1 GPa, and single strains' stiffnesses move by up to 1%."]}}, "run_times": {"this_calculation": ["r²SCAN relaxation in a fixed cell for the elastic constants, 5 runs (8 atoms, 12×12×12 k-mesh): from 2.4 min (4 steps) to 4.2 min (6 steps) on 16 vCPUs, summing to 18 min.", "HSEsol relaxation in a fixed cell for the elastic constants, 4 runs (8 atoms, 75 k-points): from 3.5 min (5 steps) to 7.0 min (6 steps) on 16 vCPUs (AMD EPYC), summing to 21 min.", "r²SCAN single point for the elastic constants, 8 runs (8 atoms): from 14 s (75 k-points) to 35 s (147 k-points) on 4 vCPUs (Intel Xeon), summing to 3.1 min.", "r²SCAN single point for the elastic constants, 4 runs (8 atoms, 12×12×12 k-mesh): 27 to 47 s each on 16 vCPUs, summing to 2.7 min.", "HSEsol single point for the elastic constants, 4 runs (8 atoms, 147 k-points): 3.0 to 44 min each on 16 vCPUs (Intel Xeon), summing to 57 min.", "Together these used 27 vCPU-hours."]}}